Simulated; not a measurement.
{"formula": "Sr3Ag2In3", "space_group": "Cmcm", "property": "Bader charges", "method": {"name": "r²SCAN, with Bader's analysis of the density", "program": "our DFT code", "known_error": "In our tests on over 100 crystals, our DFT code's and VASP's mean charges of an element differed by 0.01 e in the median, and by about 0.3 e at most, in perchlorates, where our DFT code's match a calculation with all the electrons."}, "notes": ["Sites are numbered by element in the order of the structure's list, and are given only where an element's atoms differ by 0.05 e or more.", "A Bader charge is not an oxidation state: in a salt it's usually smaller, and in an alloy it also counts how the atoms share the space.", "Our own script averages the atoms' charges, and gives any maximum of the density on a bond between two like atoms of a non-metal or metalloid to those atoms.", "Electrons between the atoms, as in an electride, count as an atom's unless the density has a maximum there."], "values": {"mean_charges_e": {"Sr": 1.33, "Ag": -0.9, "In": -0.73}, "charges_of_unlike_sites_e": {"In1": -1.21, "In2": -0.49}, "mean_basin_volumes_Å3": {"Sr": 22.1, "Ag": 30.5, "In": 36.5}}, "structure": {"cell": {"a": 4.992, "b": 11.383, "c": 16.654}, "sites": [["Sr", "4c", 0, 0.1237, 0.25], ["Sr", "8f", 0, 0.4099, 0.1079], ["Ag", "8f", 0, 0.2948, 0.5995], ["In", "4c", 0, 0.8259, 0.25], ["In", "8f", 0, 0.1205, 0.0388]], "relaxed_in": "r²SCAN", "starting_structure": "a calculated one from the Alexandria database"}, "ground_state": {"method": "r²SCAN", "program": "our DFT code", "energy_above_hull_meV_per_atom": 37, "magnetic_order": "none"}, "run_times": {"this_property": ["Our DFT code, r²SCAN single point with Bader charges (16 atoms, 240 k-points): 24 s on 16 vCPUs (AMD EPYC)."]}}